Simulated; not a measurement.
{"formula": "FeGeOSe", "space_group": "Pca2_1", "property": "refractive index and optical absorption", "method": {"name": "r²SCAN by independent particles, moved to HSE06's gap, without excitons, local fields, phonons or spin–orbit coupling", "program": "dft", "known_error": "We have no test on magnets, and in our tests on 54 other crystals with direct gaps over 1.2 eV, it missed the refractive index measured below the gap by 3% on average."}, "notes": ["The onsets share the error of HSE06's gap. In our tests on 44 magnetic insulators of 3d metals, HSE06 missed the measured gap, mostly an edge of absorption, by 0.7 eV on average, and was usually too wide.", "The remaining notes are on the crystal's structure and ground state.", "r²SCAN can choose the wrong magnetic order, or give one to a crystal that really has none."], "caution": "Some of these results are doubtful; see the notes after them.", "values": {"refractive_index_at_long_wavelengths": 2.55, "electronic_permittivity": 6.53, "refractive_index_at_589_nm": 2.82, "refractive_index_at_589_nm_by_polarisation": {"along a": 2.78, "along b": 2.62, "along c": 3.05}, "birefringence_at_long_wavelengths": 0.28, "birefringence_at_589_nm": 0.442, "abbe_number": null, "onset_of_direct_absorption_at_1_per_μm_eV": 2.38, "onset_above_band_gap_eV": 0.18, "onset_of_direct_absorption_at_10_per_μm_eV": 2.59, "direct_absorption_at_589_nm_per_μm": 0, "efficiency_of_an_ideal_solar_cell_0.5_μm_thick_by_direct_absorption_percent": 13.7}, "structure": {"cell": {"a": 8.091, "b": 7.036, "c": 5.373}, "sites": [["Fe", "4a", 0.0876, 0.1496, 0], ["Ge", "4a", 0.1088, 0.6089, 0.1415], ["O", "4a", 0.0233, 0.4112, 0.9421], ["Se", "4a", 0.0978, 0.1329, 0.4741]], "relaxed_in": "r²SCAN", "starting_structure": "a calculated one from the Open Quantum Materials Database"}, "ground_state": {"method": "r²SCAN", "program": "dft", "energy_above_hull_meV_per_atom": 215, "magnetic_order": "antiferromagnetic"}, "notes_on_the_results": {"notes": ["Every transition is moved up by 1.48 eV, which makes the least direct gap 2.33 eV, as in HSE06. The band gap in HSE06 is 2.20 eV, and without phonons nothing is absorbed between the two.", "The transition across r²SCAN's least direct gap is forbidden or nearly so: its Kane energy 2|p|²/m is under 0.01 eV. The first transition at that point whose mean Kane energy is 1 eV or more lies 2.41 eV higher.", "The polarisations' onsets lie close together: their spread, from where one reaches 1 per μm to where all do, is 0.07 eV.", "Up to 9 eV, the mean ε₂, smoothed by 0.1 eV, has peaks of 2.7 at 2.7 eV and 8.1 at 5.3 eV.", "The mean index rises by 0.3859 from 656 to 486 nm, for an Abbe number of 4.7, which doesn't count, since the crystal absorbs at or near those wavelengths.", "Sunlight (AM1.5G) offers 10.7 mA/cm² above the band gap of 2.20 eV, of which a film 500 nm thick on a mirror, with no reflection at its front, absorbs 7.9 by direct transitions. With only the radiative loss of a perfect absorber with that gap, a film's efficiency would be 13.7%. That is as uncertain as the absorption near the edge.", "The shift exceeds the gap that it corrects, so the strength of the absorption near the edge is uncertain. Where that absorption is strong, the index is uncertain too, even at long wavelengths. In a magnet one shift for all transitions is crude, and those within an ion's own shell, which colour many such crystals, are missing. Its magnetic order, with its orbitals, has less symmetry than the given structure, and so adds to any difference between polarisations. Domains, or warmth, would average that part out.", "The order of its spins splits polarisations that the given structure makes alike, so the spread of the onsets is unsure, and the birefringence may owe something to that order.", "The remaining notes are on the crystal's structure and ground state.", "In its magnetic order, a distortion shifts atoms by up to 0.02 Å, which is averaged out in the structure that is given.", "Without a U, the gap in r²SCAN of a compound with moments on an open d shell can be several times too narrow."]}, "run_times": {"this_property": ["HSE06 single point with band energies (32 atoms, 16 k-points, bands at 5 k-points, spin-polarised): 5.2 min on 32 vCPUs (Intel Xeon).", "r²SCAN single point with independent-particle optics (32 atoms, 75 k-points, 367 bands, k·p interpolation between the k-points, spin-polarised): 3.5 min on 16 vCPUs (AMD EPYC).", "r²SCAN single point with independent-particle optics (32 atoms, 75 k-points, 1 k-point for the optics, 84 empty bands, spin-polarised): 7.6 min on 16 vCPUs (Intel Xeon).", "Together these used 5.7 vCPU-hours."]}}